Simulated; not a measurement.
{"formula": "LiThPdIn", "space_group": "F-43m", "property": "refractive index and optical absorption", "method": {"name": "r²SCAN by independent particles, moved to HSE06's gap, without excitons, local fields, phonons or spin–orbit coupling", "program": "dft", "known_error": "In our test on PbTe, whose gap spin–orbit coupling nearly closes, this method falsely made it a solar cell of 28% efficiency."}, "notes": ["The onsets share the error of HSE06's gap. In our tests on nine compounds of Pd, Pt or Ir without moments, none an oxide, fluoride or chloride, HSE06 missed the measured gap by 0.3 eV on average, either way.", "The remaining notes are on the crystal's structure and ground state.", "The ground state's two gaps alone don't show whether spin–orbit coupling has inverted the bands.", "In an intermetallic compound, boride, carbide or silicide of a transition metal, the gap in r²SCAN can be too wide as well as too narrow.", "With spin–orbit coupling a gap in r²SCAN is usually too narrow, unless the bands are inverted, so it needn't be nearer the real one than the gap without."], "caution": "Some of these results are doubtful; see the notes after them.", "structure": {"cell": {"a": 6.919}, "sites": [["Li", "4a", 0, 0, 0], ["Th", "4c", 0.25, 0.25, 0.25], ["Pd", "4b", 0.5, 0.5, 0.5], ["In", "4d", 0.75, 0.75, 0.75]], "relaxed_in": "r²SCAN", "starting_structure": "a calculated one from the Alexandria database"}, "values": {"refractive_index_at_long_wavelengths": 5.58, "electronic_permittivity": 31.2, "refractive_index_at_589_nm": 3.39, "abbe_number": null, "onset_of_direct_absorption_at_1_per_μm_eV": 0.53, "onset_above_band_gap_eV": 0.06, "onset_of_direct_absorption_at_10_per_μm_eV": 0.89, "direct_absorption_at_589_nm_per_μm": 75, "efficiency_of_an_ideal_solar_cell_0.5_μm_thick_by_direct_absorption_percent": 13.0}, "ground_state": {"method": "r²SCAN", "program": "dft", "energy_above_hull_meV_per_atom": 52, "magnetic_order": "none"}, "notes_on_the_results": {"notes": ["Spin–orbit coupling takes much of HSE06's gap, so this spectrum, which lacks it, may be far from the real one.", "Every transition is moved up by 0.08 eV, which makes the least direct gap 0.51 eV, as in HSE06. The band gap in HSE06 is 0.47 eV, and without phonons nothing is absorbed between the two.", "The transition across r²SCAN's least direct gap, at X, is weak: its Kane energy 2|p|²/m is 0.65 eV, as a mean over polarisations. That is summed over the 2 transitions within about 0.03 eV of the lowest. The first transition at that point whose mean Kane energy is 1 eV or more lies 1.88 eV higher.", "Up to 8 eV, the mean ε₂, smoothed by 0.1 eV, has peaks of 42 at 1.2 eV, 23 at 3.6 eV and 15 at 5.9 eV.", "Light of 589 nm lies above the direct gap, so the index there is the real part of a complex one, which we haven't tested and which can change fast with the wavelength. The index doesn't rise from 656 nm to 486, where it is 3.72 and 2.97, so it has no Abbe number.", "Sunlight (AM1.5G) offers 66.8 mA/cm² above the band gap of 0.47 eV, of which a film 500 nm thick on a mirror, with no reflection at its front, absorbs 65.6. With only the radiative loss of a perfect absorber with that gap, a film's efficiency would be 13.0%.", "Spin–orbit coupling, which is left out, narrows the least direct gap by 0.25 eV, and may move the onsets by as much. A solar cell's efficiency could be far from this one.", "Spin–orbit coupling may invert these bands, which would make this spectrum's edge false."]}, "run_times": {"this_property": ["HSE06 single point with band energies (4 atoms, 6×6×6 k-mesh, bands at 3 k-points): 21 s on 16 vCPUs (Intel Xeon).", "r²SCAN single point with independent-particle optics (4 atoms, 7×7×7 k-mesh, 57 bands, k·p interpolation between the k-points): 36 s on 4 vCPUs (Intel Xeon).", "r²SCAN single point with independent-particle optics (4 atoms, 7×7×7 k-mesh, 1 k-point for the optics, 23 empty bands): 15 s on 4 vCPUs (Intel Xeon).", "Together these used 9.0 vCPU-minutes."]}}